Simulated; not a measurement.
{"title": "A matched pair for the selective deposition of HfO₂: HfCl₄, with BuSH as the inhibitor, on NiSi(010) and on SiO₂", "precursor": "HfCl₄ [hafnium tetrachloride]", "inhibitor": "BuSH [butanethiol]", "series": ["Selective deposition: HfCl₄ [hafnium tetrachloride], after BuSH [butanethiol], on two surfaces. The first is each member in turn, and the second is amorphous SiO₂ with 4.1 OH per nm²"], "method": "Plane-wave PAW DFT, on periodic slabs. Learned potentials quenched any glass and proposed the poses and paths, and r²SCAN+rVV10 refined the lowest, so it gives the structures, bond lengths and charges. The other functionals' energies are single points on those structures, with hybrids only where the slab has a gap. A lower pose or path may exist, and only a few sorts of first reaction were searched. On a layer those were up to three sorts at what is left of the surface, and one attack on the inhibitor.", "known_errors": "Such calculations failed our test of whether they predict a measured selectivity. A kinetic rule, which we fixed beforehand, turned their energies into a call of growth on one surface, on the other, or with no selectivity. It was right for 22 of 50 published cases (44%), where always saying “no selectivity” is right for 25. Of the 25 selective cases it got 6 and had 3 backwards, and it called 9 of the other 25 selective. Where all the functionals agreed it was right for 19 of 38. On 24 further cases it got 11, as does that same guess. This tests the slabs, the energies and that rule together, and says nothing of any one energy's accuracy. The simpler comparisons of rates that are given here weren't tested themselves, and neither they nor the methods' agreement should be read as a forecast of whether or where a film grows. Each surface is one small, ideal patch, which is taken to stay as it is. A rate is that of the most reactive site that was found, however scarce, so a face with few such sites can seem as reactive as one with many. Steps, grain boundaries, dirt, later reactions, the precursor's decomposition in the gas and the growth of nuclei are left out, so a ratio of first steps' rates isn't a film's selectivity. This method's transition states missed our check against measurements: r²SCAN+rVV10 put 18 of 19, mostly of small molecules on silicon and metals, lower against the gas than experiments do, and was off by 0.38 eV on average (76% of their mean size, or 3.7 decades in a rate at 250 °C), and rev-vdW-DF2 by 0.30 eV (59%). A second check judged r²SCAN+rVV10's mean errors by pass marks that we fixed beforehand. Its measurements are mostly of small molecules, and its desorptions mostly of weakly bound ones, near 200 K. The 55 free-energy barriers to desorption from metals were 22% off, mostly too high, which passes, but is no better than guessing one value for all (rev-vdW-DF2 was 30% off, mostly too low, and misses). Without Au and Ag r²SCAN+rVV10's error is 32%, which would miss. The 31 on bare oxides and graphite were 18% off, which passes (rev-vdW-DF2 was 29% off, and misses). The 20 prefactors of desorption were 1.5 decades off, mostly too high, which only just passes, but is no better than guessing one value for all. The 16 free-energy barriers to a first reaction on metals were 26% off, mostly too low, which misses (rev-vdW-DF2 was 26% off, mostly too low, and misses). The 14 free-energy barriers to a layer's decomposition on metals were 51% off, mostly too high, which misses, and is no better than guessing one value for all (rev-vdW-DF2 was 50% off, and misses). The worst was four times too high, in a perfect layer that left its fragments no free site, and 3 more layers gave no value. The 10 chances that a precursor reacts at a collision were 4.2 decades off, too high in 8, which misses, and is no better than guessing one value for all (rev-vdW-DF2 was 4.0 decades off, too high in 8, and misses). About half of those references are our estimates from the dose that saturates a face, whereas the calculation is for its best site. The 12 chances that H₂ or CH₄ reacts at a collision with a metal were 1.6 decades off, too high in 12, which passes (rev-vdW-DF2 was 1.0 decades off, too high in 10, and passes). The 43 full layers' densities were 27% off, which misses. On metals the outcome was right for 42 of 43 molecules that react on heating, and 18 of 27 that leave whole, which misses. Another 5 of its slowest cases hadn't ended. No rate was checked for a precursor of Mo, Ru or Hf, on a native oxide, or for any precursor on a layer. The NiSi(010) slab isn't in its lowest form. The values here count from the slab as it was prepared, unless they say otherwise. We didn't test whether a state has taken a lower form. The SiO₂ slab isn't in its lowest form. The values here count from the slab as it was prepared, unless they say otherwise.", "definitions": "Energies are electronic ones, in eV, with no zero-point term. A binding energy, a top and a reaction energy count from the surface and the molecule apart, and are negative where they lie lower. A reaction's top is its highest saddle, or what stands in for one, and its products may lie higher still. Its barrier is that top above the whole molecule's bound state, as it's given. No barrier was searched between that state and the gas or a path's start, so the desorption barrier is taken as the binding's size. A reaction's values are those of the site where its path was followed, and its product may lie lower at another. A table of the fastest reaction's rates takes each method's own fastest at each temperature. But on a layer each reaction's way in from the gas was followed too, and gives the top where it's the harder step. A layer's loss counts from the intact layer, with any co-reactant apart. It's that of one of the better-held molecules, so a weaker one may go sooner, and the last ones later. A method that has no value for it is given r²SCAN+rVV10's in the fates. Those and the uptakes are a freshly dosed layer's, before any co-reactant. A star marks what is bound to the surface, and ·H a molecule or ligand that has taken up a hydrogen.", "rates": {"about": "Rates are by transition-state theory, from each named method's energies on r²SCAN+rVV10's structures, with a value for each temperature. The spread is the range of the methods' logarithms. rev-vdW-DF2 and optB88-vdW are close kin, so their agreement shows little. Gases are ideal, with their translation, rigid rotation, symmetry number and spin. Calculated vibrations are r²SCAN+rVV10's harmonic ones, of the whole molecule and of the surface's light atoms that it engages. A small imaginary one counts as real, and any under 50 cm⁻¹ is raised to that. Vibrations from the clean face are r²SCAN+rVV10's harmonic ones for the same sort of state without the inhibitor, so they leave out any entropy that crowding takes. Estimated vibrations come from a rule of ours, which turns a gas's rigid motions into soft vibrations and is fitted to calculated ones, so their prefactors are only typical ones. On 919 calculated states, most of them outside that fit, it misses the free energy's thermal part by 12% on average (about 13-fold in a rate at 280 °C), and by far more with bulky ligands, so it's shifted to match a like calculated state where there is one. Every site is taken to cover 0.2 nm², to match the calculated one, to ignore its neighbours and to trap each molecule that strikes it while it's empty. Desorption follows from that by detailed balance. “At once” marks a constant over kT/h, about 10¹³ s⁻¹, where this theory fails and no spread is given. A reaction's rate is how fast an unreacted site is converted for good, if that were its only reaction. A product can fall back until its by-product leaves, or until a further step uses it up, which is assumed to take a second. Only the time that a site spends unreacted is counted, so a rate can exceed that step's. A layer's group that leaves as a molecule counts as lost only once it's in the gas. An H atom that splits off an arriving molecule on a metal is assumed not to return. The rate includes the wait for a molecule, so it can't exceed the collisions, and methods that all reach that limit may still differ on the barrier. Tunnelling, other conformers and a weakly bound molecule's free gliding are left out, so the spread isn't the whole error. These are single steps on an ideal face, and not rates of growth.", "celsius": [150, 250, 350], "pressures_Pa": {"precursor": 10, "inhibitor": 100}}, "surfaces": {"NiSi(010)": {"is": "bare NiSi(010), in the setting Pnma, whose b is the shortest axis", "note": "This five-layer slab takes a (1×2) distortion of up to 0.5 Å, which is calculated and not a measured one, and an adsorbate can change it.", "work_function_eV": {"r²SCAN+rVV10": 4.78}}, "SiO₂": {"is": "amorphous SiO₂ with 4.1 OH per nm²", "note": "This is one patch of 1.5 nm² of one glass, whose sites differ from each other and from other patches'. It has strained small rings, and hollows about 5 Å deep.", "slab's_band_edges_from_the_vacuum_eV": {"r²SCAN+rVV10": {"highest_filled": -8.15, "lowest_empty": -1.93}, "HSE06-D3(BJ)": {"highest_filled": -9.09, "lowest_empty": -1.75}}}}, "precursor_on_the_clean_surfaces": {"NiSi(010)": {"doubts": ["Some of these results are doubtful; see the notes after them."], "whole_molecule": {"held_by": "1 bond between its Cl and the face's Si, 1 bond between its Hf and the face's Si and 3 bonds between its Cl and the face's Ni", "shortest_distances_Å": {"its Cl to the face's Si": 2.19, "its Hf to the face's Si": 2.78, "its Cl to the face's Ni": 2.28}, "its_most_stretched_bond": "Hf–Cl, by 15%", "bader_charge_of_the_bound_molecule_e": -0.44, "binding_energy_eV": {"r²SCAN+rVV10": -2.23, "rev-vdW-DF2": -1.68, "optB88-vdW": -1.62, "spread": "0.61 eV (27%)"}, "vibrations": "calculated", "desorption": {"log10_prefactor_per_second_at_250_C": 18.1, "log10_rate_constant_per_second": {"r²SCAN+rVV10": [-7.1, -2.3, 1.0], "rev-vdW-DF2": [-0.7, 2.9, 5.4], "optB88-vdW": [0.1, 3.5, 5.9], "spread": [7.2, 5.8, 4.9]}}}, "fastest_reaction_by_r²SCAN+rVV10_at_250_C": {"equation": "HfCl₄ → HfCl₃* + Cl*, with further changes of bonds", "doubts": ["Some of these results are doubtful; see the notes after them."], "sort": "scission of its Hf–Cl bond", "lengths_at_its_top_Å": {"Hf–Cl, parting": 3.56}, "bader_charge_of_the_gas's_atoms_at_its_end_e": -0.5, "reaction_energy_eV": {"r²SCAN+rVV10": -1.74, "rev-vdW-DF2": -1.31, "optB88-vdW": -1.27, "spread": "0.47 eV (27%)"}, "vibrations": "calculated", "log10_prefactor_per_second_at_250_C": 13.2, "notes_on_the_results": {"doubts": ["By r²SCAN+rVV10 at 250 °C its product mostly falls back, so its rate rests on the assumed further step, and would be higher if that is quicker, as when its parts move apart on the metal or one of them desorbs.", "Its product is only a shoulder just past the saddle, and no settled form of it was found.", "Bonds other than its own changed too, and the energies include that."]}}, "notes_on_the_results": {"doubts": ["The face has rearranged under the bound molecule, in that 2 of its Ni–Si and 1 of its Si–Si bonds parted. The binding includes that, and no barrier to it was searched for."]}}, "SiO₂": {"cell": "1.45 nm², 101 atoms before the gas, 1×1 k-points and 540 eV", "whole_molecule": {"held_by": "2 bonds between its Hf and the face's O and 2 hydrogen bonds between its Cl and the face's H", "shortest_distances_Å": {"its Hf to the face's O": 2.32, "its Cl to the face's H": 2.36}, "its_most_stretched_bond": "Hf–Cl, by 6%", "bader_charge_of_the_bound_molecule_e": -0.04, "binding_energy_eV": {"r²SCAN+rVV10": -1.32, "rev-vdW-DF2": -1.03, "optB88-vdW": -1.28, "HSE06-D3(BJ)": -1.36, "ωB97M-V": -1.44, "spread": "0.41 eV (31%)"}, "vibrations": "calculated", "desorption": {"log10_prefactor_per_second_at_250_C": 17.4, "log10_rate_constant_per_second": {"r²SCAN+rVV10": [3.0, 5.7, 7.6], "rev-vdW-DF2": [6.4, 8.5, 9.9], "optB88-vdW": [3.5, 6.2, 8.0], "HSE06-D3(BJ)": [2.5, 5.4, 7.3], "ωB97M-V": [1.6, 4.6, 6.7], "spread": [4.8, 3.9, 3.2]}}}, "fastest_reaction_by_r²SCAN+rVV10_at_250_C": {"equation": "O–H* + HfCl₄ → O–HfCl₃* + HCl", "sort": "exchange of its Cl with the face's O–H", "lengths_at_its_top_Å": {"O–H, parting": 1.39, "H–Cl, forming": 1.43, "Hf–O, forming": 2.1}, "reaction_energy_with_the_by_product_in_the_gas_eV": {"r²SCAN+rVV10": -0.56, "rev-vdW-DF2": -0.43, "optB88-vdW": -0.59, "HSE06-D3(BJ)": -0.66, "ωB97M-V": -0.67, "spread": "0.24 eV (43%)"}, "desorption_barrier_of_the_by_product_eV": {"r²SCAN+rVV10": 0.5, "rev-vdW-DF2": 0.4, "optB88-vdW": 0.49, "HSE06-D3(BJ)": 0.43, "ωB97M-V": 0.49, "spread": "0.10 eV (20%)"}, "vibrations": "calculated", "log10_prefactor_per_second_at_250_C": 12.5}}}, "inhibitor_on_the_clean_surfaces": {"NiSi(010)": {"whole_molecule": {"held_by": "1 bond between its S and the face's Ni", "shortest_distances_Å": {"its S to the face's Ni": 2.25}, "bader_charge_of_the_bound_molecule_e": 0.06, "binding_energy_eV": {"r²SCAN+rVV10": -1.36, "rev-vdW-DF2": -1.17, "optB88-vdW": -1.2, "spread": "0.19 eV (14%)"}, "vibrations": "calculated", "desorption": {"log10_prefactor_per_second_at_250_C": 17.5, "log10_rate_constant_per_second": {"r²SCAN+rVV10": [2.4, 5.3, 7.3], "rev-vdW-DF2": [4.6, 7.1, 8.8], "optB88-vdW": [4.2, 6.8, 8.5], "spread": [2.2, 1.8, 1.5]}}}, "fastest_reaction_by_r²SCAN+rVV10_at_250_C": {"equation": "BuSH → SBu* + H*, by S–H scission", "sort": "scission of its S–H bond", "lengths_at_its_top_Å": {"S–H, parting": 1.48}, "bader_charge_of_the_gas's_atoms_at_its_end_e": -1.35, "vibrations": "calculated", "log10_prefactor_per_second_at_250_C": 12.7}, "other_reactions": [{"equation": "BuSH → C₄H₉S* + H*, by C–H scission", "doubts": ["Some of these results are doubtful; see the notes after them."], "notes_on_the_results": {"doubts": ["Its reaction energy is that of a lower form of the product, to which no way was calculated."]}}]}, "SiO₂": {"cell": "1.45 nm², 101 atoms before the gas, 1×1 k-points and 540 eV", "whole_molecule": {"held_by": "2 hydrogen bonds between its S and the face's H", "shortest_distances_Å": {"its S to the face's H": 2.17}, "bader_charge_of_the_bound_molecule_e": 0.09, "binding_energy_eV": {"r²SCAN+rVV10": -0.94, "rev-vdW-DF2": -0.9, "optB88-vdW": -1.14, "HSE06-D3(BJ)": -1.03, "ωB97M-V": -0.94, "spread": "0.24 eV (26%)"}, "vibrations": "calculated", "desorption": {"log10_prefactor_per_second_at_250_C": 17.4, "log10_rate_constant_per_second": {"r²SCAN+rVV10": [7.6, 9.5, 10.8], "rev-vdW-DF2": [8.1, 9.9, 11.1], "optB88-vdW": [5.2, 7.5, 9.1], "HSE06-D3(BJ)": [6.5, 8.6, 10.0], "ωB97M-V": [7.6, 9.5, 10.8], "spread": [2.9, 2.4, 2.0]}}}, "fastest_reaction_by_r²SCAN+rVV10_at_250_C": {"equation": "OH* + BuSH → SBu* + H₂O", "sort": "condensation of its S–H with the face's O–H group", "lengths_at_its_top_Å": {"S–H, parting": 1.68, "Si–O, parting": 1.74, "H–O, forming": 1.16, "Si–S, forming": 2.47}, "desorption_barrier_of_the_by_product_eV": {"r²SCAN+rVV10": 0.2, "rev-vdW-DF2": 0.06, "optB88-vdW": 0.13, "HSE06-D3(BJ)": 0.06, "ωB97M-V": 0.17, "spread": "0.14 eV (70%)"}, "vibrations": "calculated", "log10_prefactor_per_second_at_250_C": 11.9}, "other_reactions": [{"equation": "BuSH → SBu* + H*, by S–H scission, opening one of the face's Si–O bonds", "notes_on_the_results": {"doubts": ["At 250 °C its product mostly falls back.", "A path with a saddle 0.12 eV lower was passed over, for its poorer product or its other stages."]}}]}}, "inhibitor_layers": {"NiSi(010)": {"form": "a layer of C₄H₉S and H from BuSH, held by S–Si bonds (BuSH → C₄H₉S* + H*)", "molecules_in_the_cell": 5, "molecules_per_nm2": 4.4, "height_Å": 7.1, "bonds_to_the_face": {"S–Ni": {"for_each_molecule": 1.6, "mean_Å": 2.27}, "S–Si": {"for_each_molecule": 0.6, "mean_Å": 2.32}}, "share_of_the_face_hidden_from_above": 0.97, "widest_opening_from_above_Å": 0.8, "widest_opening_with_one_missing_Å": 1.0, "energy_of_adding_the_first_eV": {"r²SCAN+rVV10": -2.58, "rev-vdW-DF2": -2.29, "optB88-vdW": -2.4, "spread": "0.29 eV (11%)"}, "loss_by_heat": {"equation": "C₄H₉S* → C₄H₉* + S*", "doubts": ["Some of these results are doubtful; see the notes after them."], "reaction_energy_eV": {"r²SCAN+rVV10": 0.13, "rev-vdW-DF2": 0.08, "optB88-vdW": 0.03, "spread": "0.10 eV (77%)"}, "vibrations": "calculated and estimated", "log10_rate_of_crossing_its_top_per_molecule_per_second": {"r²SCAN+rVV10": [7.8, 8.9, 9.7], "rev-vdW-DF2": [7.8, 8.9, 9.6], "optB88-vdW": [8.6, 9.5, 10.2], "spread": [0.8, 0.6, 0.6]}, "notes_on_the_results": {"doubts": ["By r²SCAN+rVV10 at 250 °C its product mostly falls back, so its rate of crossing is an upper limit on its decomposing by this path.", "Another proposed path, which might be lower, came to nothing in DFT.", "In C₄H₉S* → C₄H₉* + S* nothing was followed to the gas. Its products were reached by no joined path, and may still lie far above their lowest places. So the molecule may decompose nearly as fast as it crosses that top.", "Its reaction energy is that of a lower form of the product, to which no way was calculated.", "The layer is crowded, in that its weakest molecule gains 1.0 eV less than a lone one in r²SCAN+rVV10. Any one molecule's loss can relieve that, so a fast loss may only thin the layer."]}}}, "SiO₂": {"form": "a layer of C₄H₉S from BuSH, held by S–Si bonds, in place of some of the face's OH (BuSH + OH* → C₄H₉S* + H₂O)", "molecules_in_the_cell": 5, "molecules_per_nm2": 3.4, "height_Å": 3.5, "bonds_to_the_face": {"S–Si": {"for_each_molecule": 1.0, "mean_Å": 2.11}}, "share_of_the_face_hidden_from_above": 0.94, "widest_opening_from_above_Å": 1.6, "widest_opening_with_one_missing_Å": 2.4, "face's_protons_left_in_the_cell": {"O–H": 1}, "energy_of_adding_the_first_eV": {"r²SCAN+rVV10": 0.24, "rev-vdW-DF2": 0.19, "optB88-vdW": 0.06, "HSE06-D3(BJ)": 0.06, "ωB97M-V": 0.2, "spread": "0.18 eV (75%)"}, "notes_on_the_results": {"doubts": ["By r²SCAN+rVV10 this form wouldn't be taken up in 100 s at 100 Pa and then stay for a second, between 100 and 300 °C, so the layer may not form.", "At 200 °C, with the inhibitor at 100 Pa and what it gives off at 0.1 Pa, this layer's free energy is about 1.7 eV a cell above that of the clean face, by r²SCAN+rVV10 and a lone molecule's thermal terms. So it would fill only with more of the inhibitor, or less of that gas."]}}}, "precursor_on_a_full_layer": {"SiO₂": "It wasn't calculated, since this layer isn't shown to stay at any of these temperatures, by any of the methods."}, "precursor_on_a_layer_with_one_molecule_missing": {"NiSi(010)": {"note": "These take the layer as given, though r²SCAN+rVV10 doesn't show it to stay at 150 or 250 or 350 °C.", "doubts": ["Some of these results are doubtful; see the notes after them."], "whole_molecule": {"held_by": "bonding of its Hf to an inhibitor's S, bonding of its Hf to an inhibitor's H and bonding of its Cl to the face's Ni", "shortest_distances_Å": {"its Cl to the face's Ni": 2.42, "its Hf to an inhibitor's H": 2.07, "its Hf to an inhibitor's S": 2.74}, "height_of_its_Hf_above_the_undisturbed_layer's_highest_heavy_atom_Å": -1.9, "bader_charge_of_the_bound_molecule_e": -0.17, "binding_energy_eV": {"r²SCAN+rVV10": -1.4, "rev-vdW-DF2": -1.14, "optB88-vdW": -1.35, "spread": "0.26 eV (19%)"}, "vibrations": "estimated", "desorption": {"log10_prefactor_per_second_at_250_C": 18.0, "log10_rate_constant_per_second": {"r²SCAN+rVV10": [2.1, 5.2, 7.2], "rev-vdW-DF2": [5.1, 7.6, 9.3], "optB88-vdW": [2.7, 5.6, 7.6], "spread": [3.0, 2.4, 2.1]}}}, "other_reactions": [{"equation": "HfCl₄ → HfCl₃* + Cl*", "doubts": ["Some of these results are doubtful; see the notes after them."], "r²SCAN+rVV10": {"reaction_energy_eV": -0.84}, "notes_on_the_results": {"doubts": ["At 250 °C its product mostly falls back.", "The search met a form of the layer that lies 0.19 eV below the one that it was given, and its energies count from that.", "Other bonds changed too, or an inhibitor was pushed up, and the energies include that."]}}], "notes_on_the_results": {"doubts": ["The search met a form of the layer that lies 0.19 eV below the one that it was given, and its energies count from that.", "Other bonds changed too, or an inhibitor was pushed up, and the energies include that."]}}, "SiO₂": "It wasn't calculated, since this layer isn't shown to stay at any of these temperatures, by any of the methods."}, "comparison": {"about": "These are calculated steps on ideal slabs, and no forecast of whether or where a film grows, even where the methods agree. A rule that we built on such steps called 22 of 50 published cases of selective deposition rightly (44%), where always saying “no selectivity” gets 25. What follows comes from the same states as the rates above. The precursor's uptake is how often an empty site gains it for at least a second. Where the bound molecule stays that long, every collision is assumed to count, less any that a calculated saddle before that state turns back. Otherwise it's the collisions times the chance of its likeliest reaction that leaves its central atom there. It has a range where a product can fall back or carry that atom off, or where the whole molecule, if it ignored its neighbours, would fill most sites but leaves within a second, as the further step that uses that state up takes a second or no time. Where r²SCAN+rVV10 has a by-product leave within that second, its calculated exit is the further step, and gives no range. By our own criterion the inhibitor stays where a lone molecule takes the layer's form within 100 s at 100 Pa, and then can't return to the gas within a second. A form that loses an H to a metal, or an acidic one to a bare metallic nitride's N or a metal's adsorbed O (whose hop to the metal is assumed), stays instead unless it's over 0.2 eV uphill in free energy, with that H adsorbed or gone as H₂ at 0.1 Pa, and always where we lack the H's energy. The layer is then taken to be complete, unless heat removes one of its molecules, or takes one over the top of a scission on a metal (other than a β hydrogen's), within a second, which may only thin it, and the precursor then has no rate. Nor has it where a form that wouldn't last crosses such a top, or loses one of two fragments other than H, sooner than it returns to the gas. Otherwise, where no form stays the surface is taken to be clean, though a few molecules may still break there, and where only another form does, whose layer wasn't calculated, the precursor has no rate. A layer is full by our own cut-off on what a further molecule gains, and a missing molecule's site is as it was before the inhibitor came. Further bonds, cross-links and reactions of a molecule's leftover ligands are left out, and only a few sorts of loss were searched. A form that has given off a by-product is assumed not to return, though on a hydroxylated oxide it might, by taking a neighbouring OH's proton.", "the_inhibitor's_fate": {"NiSi(010)": {"r²SCAN+rVV10": ["thins or decomposes", "thins or decomposes", "thins or decomposes"], "rev-vdW-DF2": ["thins or decomposes", "thins or decomposes", "thins or decomposes"], "optB88-vdW": ["thins or decomposes", "thins or decomposes", "thins or decomposes"]}, "SiO₂": {"r²SCAN+rVV10": ["reacts too slowly to stay", "reacts too slowly to stay", "reacts too slowly to stay"], "rev-vdW-DF2": ["reacts too slowly to stay", "reacts too slowly to stay", "reacts too slowly to stay"], "optB88-vdW": ["reacts too slowly to stay", "reacts too slowly to stay", "reacts too slowly to stay"], "HSE06-D3(BJ)": ["reacts too slowly to stay", "reacts too slowly to stay", "reacts too slowly to stay"], "ωB97M-V": ["reacts too slowly to stay", "reacts too slowly to stay", "reacts too slowly to stay"]}}, "log10_of_the_precursor's_uptake_on_NiSi(010)_over_that_on_SiO₂": {"without the inhibitor": {"r²SCAN+rVV10": [0.0, 0.0, "-3.8 to 0.0"], "rev-vdW-DF2": [0.1, "-5.1 to 0.4", "-6.3 to 1.0"], "optB88-vdW": ["-3.2 to 0.0", "-5.9 to 0.0", "-7.6 to 0.1"], "spread": [3.3, 5.9, 3.8]}}, "at_250_C": {"the inhibitor": "By r²SCAN+rVV10, on NiSi(010) the inhibitor thins or decomposes, and on SiO₂ it reacts too slowly to stay. On NiSi(010) heat breaks up a better-held molecule of the layer in very roughly 10^-9 s (C₄H₉S* → C₄H₉* + S*, +0.1 eV), though its fragments may rejoin. What that leaves can differ from the calculated gap.", "without the inhibitor": "By r²SCAN+rVV10, on NiSi(010) the precursor binds by 2.2 eV and stays, and is assumed to be taken up at every collision, which is an upper limit, as any barrier on its way in is left out. On NiSi(010) the face has to rearrange to reach its bound state. On SiO₂ the precursor is taken up by reacting (O–H* + HfCl₄ → O–HfCl₃* + HCl), at about 10^4 s⁻¹. Its calculated uptake is within tenfold on the two by r²SCAN+rVV10, but left undecided between the two by rev-vdW-DF2 and optB88-vdW. It's over 1 s⁻¹ on both by r²SCAN+rVV10."}}, "run_times": {"about": "Measured hours of all the calculations that this pair draws on, most of which other records share. A card is a GPU.", "programs": ["dft", "dft", "PET-MAD-S 1.6.0", "simple-dftd3 1.7"], "r²SCAN+rVV10": {"core_hours": 907.38}, "rev-vdW-DF2": {"core_hours": 93.32}, "optB88-vdW": {"core_hours": 111.08}, "HSE06-D3(BJ)": {"core_hours": 0.25, "card_hours": 0.11}, "ωB97M-V": {"core_hours": 0.73, "card_hours": 0.2}, "searches, and other runs": {"core_hours": 427.41, "card_hours": 0.2}}}